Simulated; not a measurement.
{"formula": "Ho8CoIn3", "space_group": "P6_3mc", "property": "orbital make-up of the electronic states", "method": {"name": "r²SCAN, with Löwdin's projections of the states", "program": "our DFT code", "known_error": "In our tests on 61 crystals, our DFT code and VASP agreed within 0.05 eV on a centre and 1 point on a share nine times in ten, but another choice of orbitals often changes a share by 10 to 60% of itself, and typically moves a centre by 0.1 eV, or by 0.3 for an early metal's d and 0.7 for a metal's p."}, "notes": ["Our DFT code projects the states on free atoms' orbitals, made orthogonal by Löwdin's method, and our own script averages over energy, so counts and shares are approximate.", "A shell's centre is the mean energy of the middle 80% of its filled states, over all its element's atoms, and its marks are the means around their 10% and 90% points. Its count includes its share of the bonds, so a formally empty shell has one too.", "Energies are from the Fermi level, and states are counted down to −12 eV, or −17 for Ho 5d, In 5s and In 5p. A shell may have gaps between its marks, so its centre is a mean and needn't be a level. Weight in a distant band can pull a mark far out, and the centre too.", "Densities of states are of both spins, and are converged to about 5%, except beside narrow peaks and in dips. Those at the Fermi level are averaged over about 0.1 eV, so beside a steep edge they take in its tail.", "The rest of the states lies in shells that aren't named, such as most elements' outer s, or in no orbital, as between the atoms. Most metals' empty p shells aren't projected on, so their neighbours' counts and shares take in part of that weight.", "The d shell of Ho is wide enough to take in part of the neighbours' states, so its weight in the filled states and at the Fermi level can be too high.", "These states are calculated without spin–orbit coupling, which would split In 5p.", "The remaining notes are on the crystal's structure and ground state.", "Ho is calculated as trivalent, with its 4f electrons held in the core, so their moment and levels are left out. Its PAW file is pslibrary's, regenerated with an added f projector that was set by agreement with VASP.", "r²SCAN can give a metal moments that are too large, or that the real one lacks, and can choose the wrong order."], "caution": "The crystal's structure or ground state is in some doubt; see the notes after the results.", "structure": {"cell": {"a": 10.256, "c": 6.963}, "sites": [["Ho", "2a", 0, 0, 0], ["Ho", "2b", "1/3", "2/3", 0.0992], ["Ho", "6c", 0.1778, 0.8222, 0.7802], ["Ho", "6c", 0.4648, 0.5352, 0.4898], ["Co", "2b", "1/3", "2/3", 0.7125], ["In", "6c", 0.1633, 0.8367, 0.2406]], "relaxed_in": "r²SCAN", "starting_structure": "a calculated one from the Materials Project"}, "values": {"filled_shells": {"Ho 5d": {"electrons_per_atom": 2.1, "centre_eV": -1.59, "lower_mark_eV": -4.2, "upper_mark_eV": -0.4}, "Co 3d": {"electrons_per_atom": 7.8, "centre_eV": -1.74, "lower_mark_eV": -2.4, "upper_mark_eV": -1.0}, "In 5s": {"electrons_per_atom": 1.2, "centre_eV": -5.91, "lower_mark_eV": -6.8, "upper_mark_eV": -3.9}, "In 5p": {"electrons_per_atom": 2.6, "centre_eV": -1.85, "lower_mark_eV": -3.5, "upper_mark_eV": -0.7}}, "states_at_the_fermi_level_per_eV_per_atom": 0.076, "mean_states_per_eV_per_atom_in_ranges_from_the_fermi_level": {"−1.5 to 0 eV": 0.9, "−0.3 to 0 eV": null, "0 to 0.3 eV": null, "0 to 1.5 eV": 0.95}, "shares_at_the_fermi_level_percent": {"Ho 5d": 68, "In 5p": 13, "Co 3d": 5, "In 5s": 1, "the rest": 13}, "states_at_the_fermi_level_per_eV_per_atom_of_its_element": {"Ho 5d": 0.078, "Co 3d": 0.044, "In 5s": 0.003, "In 5p": 0.04}}, "ground_state": {"method": "r²SCAN", "program": "our DFT code", "energy_above_hull_meV_per_atom": 0, "magnetic_order_without_4f_moments": "antiferromagnetic", "kind_of_order_is_decided_in_this_method": false}, "notes_on_the_results": {"notes": ["No value is given for the mean density of states from −0.3 to 0 eV or from 0 to 0.3 eV, since the k-mesh may be too coarse for them.", "Within 1.5 eV of the Fermi level the density of states, per eV and atom and averaged over about 0.1 eV, is highest (1.50) at −1.30 eV. It stays above half of that from −2.48 to −0.88 eV, which reaches beyond those 1.5 eV. Within 1.5 eV of the Fermi level it is lowest (0.076) at the Fermi level.", "The remaining notes are on the crystal's structure and ground state.", "The magnetic order is undecided, since the lowest states are too close to rank with confidence."]}, "run_times": {"this_property": ["Our DFT code, r²SCAN single point with density of states, 2 runs (48 atoms, 48 k-points, 320-point k-mesh for the density of states, spin-polarised): 16 to 23 min each on 16 vCPUs (AMD EPYC)."]}}